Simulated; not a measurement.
{"material": "amorphous In₁₀Sb₈Te₈₂", "family": "selector and phase-change alloys", "design": {"base": "Te", "second": "In", "second_percent": 10, "third": "Sb", "third_percent": 8, "fourth": null, "fourth_percent": 0}, "nominal_atomic_percent": {"In": 10.0, "Sb": 8.0, "Te": 82.0}, "method": "One cell of this glass. A learned potential (a NEP) made a melt of about 100 atoms at 1400 K. The DFT code then cooled it on r²SCAN+rVV10's own forces, from 1200 to 300 K at 14 K/ps under 0.3 GPa, at Γ, with large-core PAW datasets, a cutoff of 300 eV, a smearing of 0.15 eV, steps of 12 fs and a loose convergence of the electrons. It then relaxed the atoms and the volume at 0 K, with its usual datasets. One cell's values scatter about the glass's. The load was chosen to bring six trial glasses near their measured densities when a learned potential cooled them. So fast a quench leaves more disorder than a real glass has, and the composition may really crystallise or unmix. The DFT code calculated the cells in r²SCAN+rVV10 at Γ, without spin. A cell counts as relaxed if no force is over 0.15 eV/Å. A learned potential proposes how the ions follow a strain or a field, and directions in which it slides are pinned. That can leave one cell's modulus a fifth too high. The moduli are Voigt's averages, an upper bound. Neighbours are counted within 0.4 Å of the sum of their covalent radii but not across four-membered rings, and their means are over the atoms. The mean bond length averages each kind of bond's median. The formation energy is from the elements' crystals, in the same build and at the same cutoff but on their own k-meshes, with no correction. The electrons' responses are plain r²SCAN's. ε∞ and the Born charges are by perturbation theory, on a shifted 2×2×2 mesh. The spectrum is the DFT code's, of independent electrons on a 2×2×2 mesh, with the empty bands raised by HSE06's shift. Tauc's line is fitted where α is 100,000 to 400,000 per cm. The index is at 1550 nm, from that spectrum alone. The index leaves out the defects' absorption, below the Tauc gap or under 0.25 eV in r²SCAN. From that cut up to the foot of the range of Tauc's fit, or to 0.2 eV above the cut if that is higher, ε₂ is capped by a curve of Tauc's form, (1 − cut/E)², which is scaled to meet the spectrum there, so that ε₂ falls to zero with no step. That shape is a choice. The cut, and the share of ε₂ that the cap keeps, are the whole glass's. A nearly gapless cell's index can be a fifth from the others'. The gap between a cell's HSE06 levels is left out where its gap at Γ in r²SCAN+rVV10 is under 0.25 eV, as such a cell may have a lower state with spin.", "check_against_measurements": "None of these values has been checked against measurements.", "atoms_in_the_cell": {"In": 10, "Sb": 8, "Te": 82}, "density_g_per_cm3": 5.695, "youngs_modulus_gpa": null, "mean_coordination": 2.54, "mean_bond_length_angstrom": 2.847, "formation_energy_ev_per_atom": -0.012, "refractive_index": 4.424, "tauc_gap_ev": 0.717, "bulk_modulus_gpa": null, "shear_modulus_gpa": null, "hse06_gap_between_levels_at_gamma_ev": null, "failures": ["It gave no response to a field. Its gap in r²SCAN is under 0.25 eV, at Γ or on a 2×2×2 mesh, which is too narrow for a response to a field."], "structure_relaxed_by_dft": {"cubic_cell_side_angstrom": 15.424, "positions_angstrom": {"In": [[9.91, 12.285, 9.386], [8.636, 10.385, 3.757], [9.545, 13.818, 2.827], [11.758, 4.893, 13.897], [2.826, 1.616, 8.206], [4.292, 10.224, 13.148], [8.096, 5.65, 12.46], [11.456, 6.137, 7.174], [0.091, 9.672, 14.164], [0.581, 3.39, 11.868]], "Sb": [[0.728, 9.912, 5.07], [3.245, 13.116, 10.436], [2.253, 0.845, 15.161], [14.212, 6.42, 3.76], [9.794, 8.1, 0.275], [5.423, 6.659, 2.659], [1.792, 6.211, 8.722], [2.784, 4.865, 0.106]], "Te": [[12.708, 12.206, 12.368], [1.208, 0.978, 5.97], [1.931, 0.216, 10.496], [15.196, 9.809, 1.68], [14.295, 12.362, 1.095], [9.586, 7.887, 11.649], [2.768, 9.968, 1.444], [12.177, 6.705, 11.628], [8.535, 2.634, 5.572], [12.725, 9.637, 13.621], [3.316, 12.839, 13.696], [3.031, 15.212, 4.277], [0.654, 3.621, 9.032], [0.846, 11.585, 10.7], [8.714, 12.996, 6.846], [15.266, 5.878, 13.027], [5.634, 3.137, 2.713], [0.144, 4.287, 5.0], [6.224, 14.281, 13.225], [5.667, 9.42, 1.512], [7.126, 1.495, 11.676], [3.036, 2.711, 13.212], [1.042, 13.622, 2.685], [14.64, 1.893, 3.082], [7.242, 6.396, 6.437], [8.23, 11.642, 11.586], [14.922, 7.846, 8.972], [10.965, 0.888, 8.151], [7.025, 14.653, 3.766], [12.06, 13.874, 14.507], [9.037, 7.749, 2.976], [5.648, 4.816, 0.213], [11.154, 0.352, 1.749], [2.28, 12.937, 7.595], [2.596, 8.34, 14.378], [4.955, 8.623, 5.104], [2.667, 6.405, 2.6], [6.103, 0.993, 9.12], [10.701, 12.117, 4.798], [6.653, 9.237, 14.35], [6.407, 13.647, 8.94], [5.813, 1.743, 5.457], [8.437, 11.845, 1.164], [13.974, 4.039, 0.046], [5.333, 5.911, 12.446], [11.81, 5.055, 3.236], [10.761, 14.778, 10.376], [15.081, 12.566, 4.85], [8.44, 3.548, 2.919], [5.471, 0.504, 15.352], [14.607, 13.996, 9.074], [13.725, 0.642, 7.436], [14.173, 1.294, 12.365], [1.937, 6.306, 5.914], [13.149, 12.121, 7.488], [2.407, 2.719, 1.888], [11.799, 10.233, 8.993], [0.833, 8.09, 11.498], [12.487, 7.229, 0.407], [11.008, 2.643, 11.905], [5.204, 4.688, 9.898], [1.567, 10.171, 7.837], [0.461, 12.433, 13.429], [6.865, 10.702, 5.928], [9.366, 8.017, 7.13], [3.326, 10.824, 4.251], [5.311, 13.845, 1.795], [7.091, 9.432, 10.265], [4.331, 9.924, 10.376], [5.434, 7.053, 8.416], [8.681, 3.618, 10.513], [9.152, 4.857, 14.972], [11.542, 3.73, 5.655], [10.942, 10.796, 0.549], [14.548, 1.306, 15.15], [12.695, 0.248, 4.086], [9.27, 14.267, 13.872], [13.33, 7.942, 5.968], [4.415, 3.643, 6.901], [4.675, 13.936, 6.583], [9.497, 1.667, 14.156], [12.234, 4.782, 9.623]]}}, "notes_on_the_results": {"why_null": "Values of hse06_gap_between_levels_at_gamma_ev that aren't known to be sound are left out. Values of youngs_modulus_gpa, bulk_modulus_gpa and shear_modulus_gpa that aren't known to be sound are left out."}, "run_times": ["melt and quench on a learned NEP in LAMMPS, and an anneal on PET-MAD-S 1.6, of which only 4 hot melts are used here, 6 runs (100 atoms): 915 to 988 s each on 4 vCPUs (AMD EPYC).", "r²SCAN+rVV10 dynamics in the DFT code, for one of a quench's four stages, 16 runs (100 atoms): 172 to 348 s each on one H100.", "r²SCAN+rVV10 relaxation, 4 runs (100 atoms): 113 to 807 s each on 8 vCPUs (AMD EPYC, Intel Xeon).", "r²SCAN optical spectrum and HSE06 levels in the DFT code, 4 runs (100 atoms): 138 to 276 s each on 16 vCPUs (AMD EPYC, Intel Xeon).", "r²SCAN+rVV10 elastic constants in the DFT code, with the ions' moves proposed by the learned potential PET-MAD-S 1.6, 4 runs (100 atoms): 189 to 322 s each on 16 vCPUs (AMD EPYC, Intel Xeon).", "r²SCAN response to a field in the DFT code, 3 runs (100 atoms): 27 to 46 s each on one H100.", "r²SCAN+rVV10 force constants in the DFT code, along moves proposed by the learned potential PET-MAD-S 1.6, 3 runs (100 atoms): 132 to 149 s each on 16 vCPUs (AMD EPYC, Intel Xeon)."]}